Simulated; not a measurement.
{"formula": "V2O3(SeO4)2", "space_group": "C2/c", "property": "doping limits", "method": {"name": "r²SCAN supercells of the charged native defects, at one k-point, corrected for their size, and set against HSE06's band edges", "program": "VASP 6.6.1, with our DFT code for the band edges and the permittivity, and pydefect 0.10.1 for the correction", "known_error": "Where two crystals' limits differed by 0.75 eV or more, the one with the lower value had reached the higher measured carrier density in 26 of 26 p-type pairs, mostly against three oxides, and 36 of 47 n-type ones, and in wide gaps the limits can be too hopeful by 0.7 eV or more."}, "notes": ["The limits are from vacancies of V, Se and O; the vacancy of a whole SeO₄ ion; interstitial V, Se and O; the antisites O on V, O on Se, V on O, Se on O, Se on V and V on Se. Of the sites of O, only three were calculated. Net charges are in brackets, with any spin. With its electrons paired, each is taken at its usual charges, or, if it has none, at growing charges of both signs, up to one that is too great for it, and beyond 4 only as far as its ions' full charges lead. Unpaired electrons are tried where one of those states has a level for them. A listed state needn't be the defect's stable one anywhere in the gap, and at a high charge may include carriers that the host traps beside it. No molecular ion was calculated as an interstitial. The supercell has 90 atoms, and its images lie 9.8 Å apart. There, at one mean-value k-point, away from Γ, VASP relaxed 164 defect structures with PBEsol, and then, with r²SCAN, each defect's best at each charge that it held. A relaxation stops, often at its first step in the second functional, once it is predicted to gain under 4 meV more in the first or 8 meV in the second, and that gain is counted. One that runs out of steps may have up to 50 meV left. The size correction (after Kumagai and Oba) uses a static permittivity of 7.6 to 17.9 by axis.", "A limit is the Fermi level at which the first of these native defects costs nothing, and says nothing of whether a dopant dissolves or is shallow.", "The remaining notes are on the crystal's structure and ground state.", "In our tests on thirteen oxides of pentavalent V, the gap in r²SCAN was from 13% narrower than the measured one to 30% wider, and more often wider."], "caution": "Some of these results are doubtful; see the notes after them.", "values": {"host_band_gap_eV": 3.74, "p_type_limit_above_valence_band_eV": null, "n_type_limit_below_conduction_band_eV": 0.6, "growth_for_these_limits": "the one that needs the least gas"}, "structure": {"cell": {"a": 15.398, "b": 5.567, "c": 9.815, "beta": 111.54}, "sites": [["V", "8f", 0.1214, 0.0863, 0.2933], ["Se", "8f", 0.1467, 0.3647, 0.5995], ["O", "4e", 0, 0.1123, 0.25], ["O", "8f", 0.0909, 0.4059, 0.1254], ["O", "8f", 0.0956, 0.1095, 0.6181], ["O", "8f", 0.1474, 0.3634, 0.4306], ["O", "8f", 0.1514, 0.1157, 0.9113], ["O", "8f", 0.2445, 0.151, 0.2805]], "relaxed_in": "r²SCAN", "starting_structure": "a calculated one from the Materials Project"}, "ground_state": {"method": "r²SCAN", "program": "our DFT code", "energy_above_hull_meV_per_atom": 28, "magnetic_order": "none"}, "notes_on_the_results": {"notes": ["Aligned by the mean electrostatic potential, HSE06's valence-band top lies 0.77 eV below r²SCAN's, and its conduction-band bottom 0.55 eV above r²SCAN's, whose gap is 2.41 eV with the supercell's settings. HSE06 can make a gap this wide too narrow, and both limits too hopeful. In our tests the limits were up to 0.7 eV too hopeful in main-group oxides and nitrides, and the gaps fell shortest in salts, while those of titanates and a tantalate were about right. The chemical potentials are bounded by the crystal's competing phases, calculated in our DFT code with r²SCAN at 0 K, and by O₂ at 1000 K and 1 bar, with free energies from CODATA and the NIST-JANAF tables. Any lower form of its own formula is ignored. These energies put the crystal 24 meV per atom above its competing phases of other formulas, which is within the functional's error, so it is taken as level with them, which narrows the chemical potentials' range or fixes them.", "p-type limit: not settled, since a calculation gave no energy for interstitial V (5+), which might pin first. The structures that did settle put it at 1.48 eV or more, counted from the valence-band top into the gap. With the Fermi level at that value, the O vacancy (2+) costs nothing. This is with chemical potentials, counted from the elements at 0 K, of −8.63 eV for V, −2.26 eV for Se and 0.00 eV for O, in equilibrium with solid V₂O₃(SeO₃)₂ from the Materials Project and solid V₂O₅ from the Materials Project. By these energies the crystal can't form from O₂ at 1000 K and 1 bar (−1.10 eV for O), so the growth that needs the least of that gas is taken, whether or not it is the best. For p-type doping it is usually the worst.", "In that growth, with the Fermi level at the valence-band top, the formation energies, in the order in which the donors would pin it, are −2.95 eV for the O vacancy (2+), −4.86 eV for Se on O (4+), −4.60 eV for interstitial Se (4+), −2.28 eV for the SeO₄ vacancy (2+), −6.79 eV for Se on O (6+), −5.40 eV for Se on O (5+, spin 1/2), −4.25 eV for V on O (4+, spin 1/2), −7.42 eV for V on O (7+), −6.22 eV for V on O (6+, spin 1/2), −2.99 eV for interstitial Se (3+, spin 1/2), −7.37 eV for Se on O (8+), −4.60 eV for V on O (5+), −6.39 eV for Se on O (7+, spin 1/2), −2.48 eV for V on O (3+, spin 1), −0.74 eV for the O vacancy (+, spin 1/2), −1.28 eV for V on O (2+, spin 1/2), −1.81 eV for Se on O (3+, spin 1/2), −1.74 eV for O on Se (3+, spin 1/2), −2.03 eV for O on Se (4+, spin 1), −2.28 eV for O on Se (5+, spin 3/2), −0.62 eV for Se on V (2+, spin 1/2), −0.54 eV for Se on O (2+), 0.05 eV for O on V (3+, spin 1), 0.18 eV for Se on V (+), 0.46 eV for O on V (2+, spin 1/2), 1.96 eV for O on Se (2+, spin 1), 1.92 eV for Se on O (+, spin 1/2), 2.83 eV for V on O (+) and 3.16 eV for O on Se (+, spin 1/2). Where a defect costs more at a greater charge, by these energies it never takes that charge with the Fermi level in the gap. For O on V (+) there is only a rough estimate from PBEsol, by which it would pin the Fermi level later. Around the O vacancy (2+), its nearest V (at first 1.56 Å away) moves about 0.6 Å outwards.", "n-type limit: 0.60 eV, counted from the conduction-band bottom into the gap. With the Fermi level there, V on Se (−) costs nothing. This is with chemical potentials, counted from the elements at 0 K, of −8.77 eV for V, −2.12 eV for Se and 0.00 eV for O, in equilibrium with solid V₂O₃(SeO₃)₂ from the Materials Project and solid (VO)₂(SeO₃)₃ from the Materials Project. By these energies the crystal can't form from O₂ at 1000 K and 1 bar (−1.10 eV for O), so the growth that needs the least of that gas is taken, whether or not it is the best. For p-type doping it is usually the worst.", "In that growth, with the Fermi level at the conduction-band bottom, the formation energies, in the order in which the acceptors would pin it, are −0.60 eV for V on Se (−), −0.33 eV for Se on V (−), −0.13 eV for the V vacancy (2−, spin 1/2), 0.45 eV for the V vacancy (3−), 0.49 eV for O on V (2−, spin 1/2), 0.79 eV for interstitial O (3−, spin 1/2), 0.91 eV for O on V (3−), 1.20 eV for O on Se (3−, spin 1/2), 2.42 eV for the Se vacancy (6−), 1.66 eV for O on Se (4−), 2.33 eV for the Se vacancy (5−, spin 1/2), 1.94 eV for V on O (3−), 1.47 eV for interstitial O (2−), 2.26 eV for V on O (2−, spin 1/2), 2.37 eV for O on Se (2−), 1.52 eV for the V vacancy (−), 2.10 eV for interstitial O (−, spin 1/2), 2.14 eV for O on V (−), 2.93 eV for V on O (−) and 3.45 eV for O on Se (−, spin 1/2). Where a defect costs more at a greater charge, by these energies it never takes that charge with the Fermi level in the gap. V on Se (−) has 4 O at 1.66 to 1.75 Å, where Se had 4 O at 1.61 to 1.67 Å.", "Interstitial Se (6+), interstitial Se (5+), O on V (4+) and Se on O (9+) are left out, since each doesn't hold that charge here, and takes electrons from the valence band or from distant atoms. The V vacancy (5−), the V vacancy (4−), O on V (5−), O on V (4−), O on Se (6−), O on Se (5−), Se on O (2−) and Se on O (−) are left out, since each doesn't hold that charge here, and gives electrons to the conduction band or to distant atoms. Whether a defect holds a charge was tested only in PBEsol or r²SCAN, so a state that is left out might be held with the Fermi level between r²SCAN's band edge and HSE06's. One of the runs for each of O on Se (2+, spin 1) and O on Se (5+, spin 3/2) gave no usable energy, so a cheaper form may have been missed. A hole or an electron in a wide orbital that is made of a band's own states is taken to move with that band's edge from r²SCAN to HSE06. The formation energies above include that change, which is 1.11 eV for V on O (+) and 0.55 eV for interstitial O (−, spin 1/2)."]}, "run_times": {"this_property": ["Our DFT code, r²SCAN single point (30 atoms, 30 k-points): 16 s on 4 vCPUs (Intel Xeon Platinum 8488C).", "Our DFT code, HSE06 single point with band energies (30 atoms, 30 k-points, bands at 2 k-points): 4.3 min on 16 vCPUs (AMD EPYC).", "Our DFT code, r²SCAN single point with band energies (30 atoms, 60 k-points, bands at 4 k-points): 10 s on 16 vCPUs (AMD EPYC).", "Our DFT code, r²SCAN DFPT Γ-point phonons, permittivity and Born charges with their ground state (30 atoms, 36 k-points, further k-points of its own for the field's response): 6 s on one H100 GPU.", "pydefect, finite-size charge corrections, 223 runs: 2 to 5 s each on 4 vCPUs, summing to 8.7 min.", "Its runs, timed or not, include those on the perfect crystal, and any on an element, but not those behind its hull of competing phases."]}}